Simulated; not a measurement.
{"material": "amorphous Sb₄₅Ge₂₅Te₁₆Se₁₄", "family": "selector and phase-change alloys", "design": {"base": "Sb", "second": "Se", "second_percent": 14, "third": "Ge", "third_percent": 25, "fourth": "Te", "fourth_percent": 16}, "nominal_atomic_percent": {"Ge": 25.0, "Sb": 45.0, "Se": 14.0, "Te": 16.0}, "method": "A learned potential (a NEP) cooled 6 melts of about 100 atoms (starting temperature 1200 K) at 0.7 K/ps, under 0.3 GPa, and another, PET-MAD, annealed them. r²SCAN+rVV10 then relaxed each glass's atoms and volume at 0 K. The melts were cooled under a load, which was chosen to bring six trial glasses near their measured densities. So fast a quench leaves more disorder than a real glass has, and the composition may really crystallise or unmix. The cells were relaxed in r²SCAN+rVV10 at one k-point, without spin, first by VASP and then more tightly by our DFT code, which moved a cell's atoms by up to 0.53 Å. The density, the neighbours, the spectrum and HSE06's levels are our DFT code's, of the cells as it left them. The moduli, the formation energy and any dielectric constant are VASP's, of the cells as VASP had left them. A cell counts as relaxed if no force is over 0.15 eV/Å. A learned potential proposes how the ions follow a strain or a field, and directions in which it slides are pinned. That can leave one cell's modulus a fifth too high. The moduli are Voigt's averages, an upper bound. Neighbours are counted within 0.4 Å of the sum of their covalent radii but not across four-membered rings, and their means are over the atoms. The mean bond length averages each kind of bond's median. The formation energy is from the elements' crystals and molecules, whose runs had their own cutoff and k-meshes, with no correction. The electrons' responses are plain r²SCAN's. The spectrum is our DFT code's, of independent electrons on a 2×2×2 mesh, with the empty bands raised by HSE06's shift. Tauc's line is fitted where α is 100,000 to 400,000 per cm. The index is at 1550 nm, from that spectrum alone. The index leaves out the defects' absorption, below the Tauc gap or under 0.25 eV in r²SCAN. A nearly gapless cell's index can be a fifth from the others'. In plain r²SCAN the mean gap of the cells is 0.41 eV at Γ, but 0.20 eV on the spectrum's mesh, so a gap at Γ can overstate a cell's band gap.", "check_against_measurements": {"summary": "Against measurements on chalcogenide films and glasses, this method's mean error, and its root-mean-square error in a change, were: density 3% low and 4% (32 cases, and 1 with no value); Young's modulus 14% low and 20% (32 cases); index 7% high and 11% (18 cases); dielectric constant κ 4% high and 24% (8 cases, and 2 with no value); Tauc gap 22% low and 29% (27 cases). Over amorphous materials of all sorts, they were 1% high and 2% for 50 bond lengths, and 1% high and 13% for 53 coordination numbers. Between like materials the Tauc gap did no better than predicting no change. There were too few cases to judge dielectric constant κ. No formation energy or thermal conductivity was compared. The check didn't have our DFT code's relaxation, spectra and levels, so the errors with those are untested.", "properties": {"density": {"bar": "met", "least_change_taken_as_resolved": "10%"}, "Young's modulus": {"bar": "missed, with an error in a change of 20%, against a bar of 13% and 44% for predicting no change", "least_change_taken_as_resolved": "22%"}, "refractive index": {"bar": "missed, with an error in a change of 11%, against a bar of 3.5% and 22% for predicting no change", "least_change_taken_as_resolved": "13%"}, "mean bond length": {"bar": "missed, with an error in a change of 2.7% among films, against a bar of 2% and 22% for predicting no change", "least_change_taken_as_resolved": "4%"}, "mean coordination number": {"bar": "missed, with an error in a change of 13% (15% among films), against a bar of 10% and 69% for predicting no change", "least_change_taken_as_resolved": "17%"}}, "failed": {"Tauc gap, between like materials": "an error in a change of 29%, against a bar of 9% and 24% for predicting no change"}}, "density_g_per_cm3": {"mean": 5.672, "standard_error": 0.024, "cells": 6}, "youngs_modulus_gpa": null, "refractive_index": {"mean": 5.208, "standard_error": 0.091, "cells": 6}, "tauc_gap_ev": {"mean": 0.381, "standard_error": 0.042, "cells": 6}, "mean_coordination": {"mean": 3.04, "standard_error": 0.016, "cells": 6}, "mean_bond_length_angstrom": {"mean": 2.715, "standard_error": 0.004, "cells": 6}, "formation_energy_ev_per_atom": {"mean": 0.043, "standard_error": 0.003, "cells": 6}, "reuss_lower_bound_on_youngs_modulus_gpa": null, "neighbours": {"Ge": {"Ge": {"number": 1.053, "median_distance_angstrom": 2.492}, "Sb": {"number": 1.493, "median_distance_angstrom": 2.697}, "Se": {"number": 0.733, "median_distance_angstrom": 2.422}, "Te": {"number": 0.573, "median_distance_angstrom": 2.661}}, "Sb": {"Ge": {"number": 0.83, "median_distance_angstrom": 2.697}, "Sb": {"number": 1.652, "median_distance_angstrom": 2.906}, "Se": {"number": 0.263, "median_distance_angstrom": 2.655}, "Te": {"number": 0.441, "median_distance_angstrom": 2.884}}, "Se": {"Ge": {"number": 1.31, "median_distance_angstrom": 2.422}, "Sb": {"number": 0.845, "median_distance_angstrom": 2.655}}, "Te": {"Ge": {"number": 0.896, "median_distance_angstrom": 2.661}, "Sb": {"number": 1.24, "median_distance_angstrom": 2.884}}}, "spectrum": {"note": "Near and below the gap it includes the defect states that so fast a quench leaves. There one cell's transition can dominate, and so coarse a mesh can exaggerate it. Points that those lowest transitions dominate are left out.", "photon_energy_ev": [0.9, 1.4, 1.9, 2.4, 2.9, 3.4], "epsilon_2": [11.964, 16.69, 19.103, 20.089, 19.473, 17.394]}, "each_cells_hse06_gap_between_levels_at_gamma_ev": [0.711, 0.568, 0.602, 0.445, 0.654, 0.506], "hse06_shift_of_the_spectrum_ev": 0.228, "each_cells_refractive_index": [5.205, 5.589, 5.205, 4.921, 5.095, 5.236], "notes_on_the_results": {"why_null": "Values of youngs_modulus_gpa and reuss_lower_bound_on_youngs_modulus_gpa that aren't known to be sound are left out.", "remarks": ["Cell 1 gave no response to a field. As VASP had left it, its electrons didn't converge along every axis, and its response is left out.", "Cell 2 gave no response to a field. The electrons didn't reach self-consistency.", "Cell 3 gave no response to a field. As VASP had left it, its gap in r²SCAN is under 0.25 eV, which is too narrow for a finite field.", "Cell 4 gave no response to a field. As VASP had left it, its gap in r²SCAN is under 0.25 eV, which is too narrow for a finite field.", "HSE06's highest filled and lowest empty levels at Γ may be a defect's.", "HSE06's shift is how much further apart it puts the six levels on each side of the gap, on average, than r²SCAN does.", "Tauc's line is fitted to the cells' mean r²SCAN spectrum of independent electrons, raised by HSE06's shift, where α is 100,000 to 400,000 cm⁻¹.", "The cells that have a spectrum have a mean density of 5.672 g/cm³.", "These cells' mean spectrum absorbs at the index's wavelength (α is about 80,000 cm⁻¹), so that figure is the real part."]}, "run_times": ["melt and quench on a learned NEP in LAMMPS, and an anneal on PET-MAD-S 1.6, 6 runs (99 to 101 atoms): 1,115 to 1,563 s each on 4 vCPUs (AMD EPYC).", "r²SCAN+rVV10 relaxation in our DFT code, 6 runs (99 to 101 atoms): 98 to 172 s each on 8 vCPUs (AMD EPYC).", "r²SCAN optical spectrum and HSE06 levels in our DFT code, 6 runs (99 to 101 atoms): 118 to 151 s each on 16 vCPUs (AMD EPYC)."]}